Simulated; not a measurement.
{"formula": "Ni2PdCu", "space_group": "P4/mmm", "property": "magnetic ground state among collinear orders", "method": {"name": "r²SCAN", "program": "dft", "known_error": "On metals of V to Ni other than oxides and halides in our tests, it told rightly whether a magnet has a net moment or is an antiferromagnet in 82 of 96, made strong magnets' net moments 14% too large on average, and gave moments to 13 of 22 that have no magnetic order. Its competing phases and elements may have used any of our builds. Put on one zero, their energies agreed within 0.13 meV per atom in nine of ten, but about one magnetic run in fifty ended in another state."}, "notes": ["The moments are spins alone, and a site's is that within a sphere whose radius is about 0.4 of its atom's shortest bond.", "Moments that are too large can reverse the polarisation's sign, as they do in iron.", "In our tests r²SCAN made most magnetic metals' net moments too large, a few by over half. A weak moment can be several times too large, and even a large one may not be real."], "caution": "Some of these results are doubtful; see the notes after them.", "values": {"magnetic_order": "ferromagnetic", "kind_of_order_is_decided_in_this_method": true, "net_moment_μB_per_formula_unit": 1.58, "magnetisation_T": 0.39, "site_moments_μB": {"Ni": 0.75, "Pd": 0.2}, "spin_polarisation_at_fermi_level_percent": -60, "list_of_orders": [{"order": "parallel spins", "energy_meV_per_magnetic_atom": 0}, {"order": "spins opposed in none of the Ni–Ni pairs at 2.55 Å, none at 3.61 Å and half at 3.66 Å", "energy_meV_per_magnetic_atom": 15.0}, {"order": "spins opposed in none of the Ni–Ni pairs at 2.55 Å, none at 3.61 Å and all at 3.66 Å", "energy_meV_per_magnetic_atom": 41}, {"order": "spins opposed in half of the Ni–Ni pairs at 2.55 Å, half at 3.61 Å and none at 3.66 Å", "energy_meV_per_magnetic_atom": 65}, {"order": "spins opposed in all of the Ni–Ni pairs at 2.55 Å, none at 3.61 Å and all at 3.66 Å (0.4 μB on Ni)", "energy_meV_per_magnetic_atom": 86}]}, "structure": {"cell": {"a": 3.608, "c": 3.668}, "sites": [["Ni", "2e", 0, 0.5, 0.5], ["Pd", "1a", 0, 0, 0], ["Cu", "1c", 0.5, 0.5, 0]], "relaxed_in": "r²SCAN", "starting_structure": "a calculated one from the Alexandria database"}, "ground_state": {"method": "r²SCAN", "program": "dft", "energy_above_hull_meV_per_atom": 96}, "notes_on_the_results": {"notes": ["By their coarse meshes of k-points, the list's energies can be several meV off.", "The polarisation is averaged over about 0.1 eV, and is negative since it favours the minority spin.", "This is the lowest state found from 11 collinear starts. The list's distances and energies, per Ni, are from rougher runs with fewer k-points, on the structure relaxed from parallel spins. With the full k-points, and relaxed only where that promised a gain, the best other state of short period (spins opposed in none of the pairs at 2.55 Å, none at 3.61 Å and all at 3.66 Å) lies 43 meV per Ni higher. An order that turns over less often, as with two layers up and two down, or unevenly, as with one spin in four, lies closer to parallel spins, at +22 meV per Ni with the full k-points, but isn't counted as the best other state. The list leaves out further states, from +66 up."]}}